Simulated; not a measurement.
{"formula": "HoTaO4", "space_group": "C2/c", "property": "orbital make-up of the electronic states", "method": {"name": "r²SCAN, with Löwdin's projections of the states", "program": "our DFT code", "known_error": "In our tests on 61 crystals, our DFT code and VASP agreed within 0.05 eV on a centre and 1 point on a share nine times in ten, but another choice of orbitals often changes a share by 10 to 60% of itself, and typically moves a centre by 0.1 eV, or by 0.3 for an early metal's d and 0.7 for a metal's p."}, "notes": ["Our DFT code projects the states on free atoms' orbitals, made orthogonal by Löwdin's method, and our own script averages over energy, so counts and shares are approximate.", "A shell's centre is the mean energy of the middle 80% of its filled states, over all its element's atoms, and its marks are the means around their 10% and 90% points. Its count includes its share of the bonds, so a formally empty shell has one too.", "What a shell has below the lowest energy that is counted, as in the 2s bands of N, O and F, is left out, so its count can be short.", "Energies are from the valence-band top, and states are counted down to −12 eV. A shell may have gaps between its marks, so its centre is a mean and needn't be a level. Weight in a distant band can pull a mark far out, and the centre too.", "The shares of the highest filled and the lowest empty state are means over any states that are degenerate with them. Those within 0.3 eV can differ, since a flatter band nearby can outweigh that state.", "The rest of the states lies in shells that aren't named, such as most elements' outer s, or in no orbital, as between the atoms. Most metals' empty p shells aren't projected on, so their neighbours' counts and shares take in part of that weight.", "The d shell of Ho is wide enough to take in part of the neighbours' states, so its weight in the filled states can be too high.", "These states are calculated without spin–orbit coupling, which would split Ta 5d.", "The remaining notes are on the crystal's structure and ground state.", "Ho is calculated as trivalent, with its 4f electrons held in the core, so their moment and levels are left out. Its PAW file is pslibrary's, regenerated with an added f projector that was set by agreement with VASP.", "The gap in r²SCAN is usually too narrow, but the 4f levels that are left out, above all Pr's and Tb's, can really lie inside a wide gap, and make the real one narrower still.", "The ground state's values with spin–orbit coupling are our DFT code's without it, plus the changes that VASP finds in r²SCAN, since our DFT code can't add it with our PAW files that hold 4f electrons in the core."], "structure": {"cell": {"a": 6.963, "b": 10.901, "c": 5.048, "beta": 130.83}, "sites": [["Ho", "4e", 0, 0.1312, 0.25], ["Ta", "4e", 0, 0.6026, 0.25], ["O", "8f", 0.1587, 0.2894, 0.6604], ["O", "8f", 0.2442, 0.4687, 0.2133]], "relaxed_in": "r²SCAN", "starting_structure": "a calculated one from the Materials Project"}, "values": {"filled_shells": {"Ho 5d": {"electrons_per_atom": 1.1, "centre_eV": -2.94, "lower_mark_eV": -4.5, "upper_mark_eV": -1.0}, "Ta 5d": {"electrons_per_atom": 2.4, "centre_eV": -3.48, "lower_mark_eV": -4.5, "upper_mark_eV": -1.7}, "O 2p": {"electrons_per_atom": 4.9, "centre_eV": -2.18, "lower_mark_eV": -4.2, "upper_mark_eV": -0.5}}, "shares_within_0.3_eV_of_the_valence_band_top_percent": {"O 2p": 96, "Ho 5d": 1, "Ta 5d": 1, "the rest": 2}, "shares_within_0.3_eV_of_the_conduction_band_bottom_percent": {"Ta 5d": 69, "O 2p": 15, "Ho 5d": 11, "the rest": 4}, "shares_of_the_highest_filled_state_percent": {"O 2p": 98, "Ho 5d": 1, "the rest": 2}, "shares_of_the_lowest_empty_state_percent": {"Ta 5d": 71, "Ho 5d": 15, "O 2p": 11, "the rest": 2}}, "ground_state": {"method": "r²SCAN", "program": "our DFT code", "energy_above_hull_meV_per_atom": 0, "magnetic_order_without_4f_moments": "none"}, "run_times": {"this_property": ["Our DFT code, r²SCAN single point with density of states (12 atoms, 6×6×6 k-mesh, 12×12×12 k-mesh for the density of states): 27 s on 16 vCPUs (AMD EPYC)."]}}